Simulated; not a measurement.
{"formula": "Ba2RuIrGa6", "space_group": "Fm-3m", "property": "plasma frequency and Fermi velocity", "method": {"name": "r²SCAN", "program": "The DFT code and BoltzTraP2 26.3.1", "known_error": "In our tests on 28 metals, its plasma frequencies missed the measured ones by 13% in the median and were mostly too high, most of all in the magnets Fe and FeSn, at 1.7 and 2.6 times the measured."}, "notes": ["BoltzTraP2 interpolated the bands from 560 irreducible k-points. The sums over the Fermi surface are at 300 K, without spin–orbit coupling. The plasma frequency is Drude's, unscreened. All electrons are taken to have one mean free path λ, which isn't calculated. Correlations that make electrons heavier are left out."], "structure": {"cell": {"a": 9.675}, "sites": [["Ba", "8c", 0.25, 0.25, 0.25], ["Ru", "4a", 0, 0, 0], ["Ir", "4b", 0.5, 0.5, 0.5], ["Ga", "24e", 0.2486, 0, 0]], "relaxed_in": "r²SCAN", "starting_structure": "a calculated one from the Alexandria database"}, "values": {"plasma_frequency_eV": 2.39, "rms_fermi_velocity_1e5_m_per_s": 3.85, "resistivity_times_mean_free_path_1e-16_ohm_m2": 34.0}, "ground_state": {"method": "r²SCAN", "program": "dft", "energy_above_hull_meV_per_atom": 16, "magnetic_order": "none"}, "notes_on_the_results": {"notes": ["On their own k-mesh, these sums have 0.33 states per eV and atom at the Fermi level."]}, "run_times": {"this_property": ["r²SCAN single point with band energies, 2 runs (10 atoms, 6×6×6 k-mesh): 14 s (bands at 20 k-points) and 19 s (bands at 45 k-points) on 4 vCPUs (AMD EPYC).", "r²SCAN single point with band energies, 7 runs (10 atoms, 6×6×6 k-mesh): from 7 s (bands at 104 k-points) to 24 s (bands at 320 k-points) on 16 vCPUs (AMD EPYC), summing to 2.0 min.", "BoltzTraP2, band interpolation and Boltzmann transport, 5 runs (10 atoms, 4 bands): from 3 s (20 irreducible k-points) to 9 s (560 irreducible k-points) on 4 vCPUs (AMD EPYC), summing to 22 s.", "Together these used 36 vCPU-minutes."]}}